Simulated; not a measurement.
{"formula": "Ti2V2O7", "space_group": "C2/m", "property": "vacancy", "of": {"defect": "V vacancy", "charge": 0}, "method": {"name": "r²SCAN+U (U = 1.4 eV on Ti and 1 eV on V) supercell, relaxed in a fixed cell", "program": "dft", "known_error": ""}, "notes": ["Only the neutral defect was calculated, though in a crystal with a gap a charged one may cost less.", "The remaining notes are on the crystal's structure and ground state.", "In our tests on oxides, the gap in r²SCAN with a U missed measured ones by 0.5 eV on average, and was about as often too wide as too narrow.", "r²SCAN+U can choose the wrong magnetic order, or give one to a crystal that really has none."], "caution": "Some of these results are doubtful; see the notes after them.", "structure": {"cell": {"a": 6.231, "b": 8.45, "c": 5.125, "beta": 98.86}, "sites": [["Ti", "4i", 0.2597, 0, 0.3989], ["V", "4g", 0, 0.3115, 0], ["O", "2c", 0, 0, 0.5], ["O", "4i", 0.4307, 0, 0.7421], ["O", "8j", 0.2333, 0.1845, 0.2061]], "relaxed_in": "r²SCAN+U (U = 1.4 eV on Ti and 1 eV on V)", "starting_structure": "a calculated one from the Alexandria database"}, "values": {"formation_energy_with_its_atom_put_in_its_element_eV": null, "element_as": null, "change_of_net_moment_muB": null}, "ground_state": {"method": "r²SCAN+U", "program": "dft", "energy_above_hull_meV_per_atom": 89, "magnetic_order": "antiferromagnetic"}, "notes_on_the_results": {"notes": ["Those differ slightly, which adds to the error of any difference between the runs, and can by itself fail a check.", "Its energy isn't settled. Of the 43 atoms over 5.0 Å away, it moves 3 by more than the 0.5 Å that is allowed. The largest such move is O's 0.93 Å, so the supercell may be too small for it, or the crystal unstable. The crystal itself has a lower form, into which the defect lets it relax. With the atom put back, the supercell of 88 atoms relaxes to 11 meV per atom under the crystal, or 0.94 eV in all. There O has moved furthest, by 1.15 Å, and to within 0.1 Å the space group is P1. It changes how the orbitals are filled over 5.0 Å away, so the supercell has left the crystal's state. In a supercell of 88 atoms that repeats every 10.5 Å, the calculation gave 4.09 eV for the vacancy, against V's fitted energy. The vacancy is set against the supercell relaxed without it, which lies 0.94 eV under the undistorted crystal. The cell's net moment changed by 3.00 μB. A lone vacancy's energy in this crystal may be very different, so nothing here counts as a value. A learned potential (PET-OMat) gave DFT its first guess. Five further starting structures for DFT had a new bond or two between the vacancy's anions, or one anion moved into the empty site. One of the first kind gave the lowest form, though those anions moved apart again. Its lead over the other forms may include the crystal's own gain."]}, "run_times": {"this_property": ["The learned potential PET-OMat, relaxations of a supercell with a vacancy (87 atoms, 1 defect position): 2.8 min on 16 vCPUs (AMD EPYC).", "r²SCAN+U relaxation in a fixed cell, 22 runs (9 k-points, spin-polarised): from 3.2 min (87 atoms, 17 steps) to 40 min (87 atoms, 55 steps) on 16 vCPUs, summing to 7.1 h.", "r²SCAN+U single point (22 atoms, 36 k-points, spin-polarised): 32 s on 4 vCPUs (Intel Xeon).", "r²SCAN+U single point, 4 runs (spin-polarised): from 29 s (22 atoms, 64 k-points) to 5.5 min (88 atoms, 16 k-points) on 16 vCPUs (Intel Xeon), summing to 9.8 min.", "r²SCAN+U relaxation in a fixed cell, unconverged (87 atoms, 9 k-points, spin-polarised, 61 steps): 52 min on 16 vCPUs (Intel Xeon).", "r²SCAN+U relaxation in a fixed cell (87 atoms, 9 k-points, spin-polarised, 40 steps): 4.1 h on 16 vCPUs (Intel Xeon).", "Together these used 196 vCPU-hours.", "Its runs, timed or not, include those on the perfect crystal, but not any shared ones behind its element's energy."]}}